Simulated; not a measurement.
{"formula": "Er4Si2O7S3", "space_group": "I4_1/amd", "property": "band gap", "method": {"name": "HSE06, without phonons or spin–orbit coupling", "program": "our DFT code", "known_error": "In our tests on six semiconductors with 4f electrons in the core, HSE06's gap was narrower than the measured one, mostly an edge of absorption, by 0.35 eV on average and by up to 0.6."}, "notes": ["Real 4f levels can lie within the gap, and absorb light below it.", "The remaining notes are on the crystal's structure and ground state.", "Er is calculated as trivalent, with its 4f electrons held in the core, so their moment and levels are left out. Its PAW file is pslibrary's, regenerated with an added f projector that was set by agreement with VASP."], "values": {"band_gap_eV": 3.64, "gap_type": "direct", "valence_top_at": "Γ", "conduction_bottom_at": "Γ", "least_direct_gap_eV": 3.64}, "structure": {"origin_choice": 2, "cell": {"a": 11.568, "c": 13.473}, "sites": [["Er", "16g", 0.1723, 0.4223, 0.875], ["Er", "16h", 0, 0.0136, 0.3404], ["Si", "16h", 0, 0.1245, 0.0957], ["O", "8e", 0, 0.25, 0.1491], ["O", "16h", 0, 0.016, 0.1736], ["O", "32i", 0.1239, 0.1087, 0.041], ["S", "4a", 0, 0.75, 0.125], ["S", "4b", 0, 0.25, 0.375], ["S", "16f", 0.3542, 0, 0]], "relaxed_in": "r²SCAN", "starting_structure": "a measured one from the Crystallography Open Database"}, "ground_state": {"method": "r²SCAN", "program": "our DFT code", "energy_above_hull_meV_per_atom": 4, "band_gap_eV": 3.08, "magnetic_order_without_4f_moments": "none"}, "run_times": {"this_property": ["Our DFT code, HSE06 single point with band energies (64 atoms, 2×2×2 k-mesh, bands at 2 k-points): 5.0 min on 32 vCPUs (AMD EPYC)."]}}